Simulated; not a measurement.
{"formula": "Zr2TiPd4As4", "space_group": "Pm", "property": "surface energy and work function", "of": {"face": "(1 0 0)", "terminations": ["half a plane of Ti, with Pd at 0.69 Å beneath it as cut", "half a plane of Ti, with Pd at 1.20 Å beneath it as cut"]}, "method": {"name": "r²SCAN on a slab", "program": "dft", "known_error": "In our r²SCAN tests, work functions were 0.2 eV too low on average and up to 0.7 (37 faces of 16 crystals), and five elements' mean surface energies within 21% of measurement; compounds' are untested."}, "notes": ["The surface stress is rough: in our test on one face of a metal, it went from 0.8 to 1.9 N/m with the mesh and the thickness.", "The cut leaves half of one plane on each side, and a face that ends in a whole plane can have very different values.", "The cut breaks 10.1 Ti–Pd (3.00 to 3.23 Å), 8.4 Ti–As (2.54 to 2.79 Å), 6.7 Pd–As (2.60 to 2.61 Å), 6.7 Pd–Pd (2.90 Å) and 3.4 Zr–Ti (3.36 to 3.44 Å) bonds per nm², for the two new faces together.", "The slab's two sides differ, so its energy and stress are their means, and any pair of numbers is in the order of the terminations.", "The slab is bare and stoichiometric. A learned potential (PET-OMat) chose its cut and starting positions, from which r²SCAN relaxed it, with its middle held. A reconstruction may have been missed, and no other thickness was tried."], "values": {"mean_surface_energy_J_per_m2": 1.09, "work_function_eV": [3.9, 3.61], "mean_tensile_surface_stress_averaged_over_directions_N_per_m": -0.7, "outer_atoms_move_out_from_slab_middle_A": [{"Ti": -0.48}, {"Ti": -0.5}]}, "structure": {"cell": {"a": 6.513, "b": 3.885, "c": 7.672, "beta": 90.69}, "sites": [["Zr", "1a", 0, 0, 0], ["Zr", "1b", 0.0837, 0.5, 0.3805], ["Ti", "1a", 0.5043, 0, 0.8716], ["Pd", "1a", 0.3985, 0, 0.2584], ["Pd", "1a", 0.9065, 0, 0.6294], ["Pd", "1b", 0.1805, 0.5, 0.7498], ["Pd", "1b", 0.6886, 0.5, 0.1276], ["As", "1a", 0.3263, 0, 0.5758], ["As", "1a", 0.794, 0, 0.3164], ["As", "1b", 0.296, 0.5, 0.0606], ["As", "1b", 0.7615, 0.5, 0.8051]], "relaxed_in": "r²SCAN", "starting_structure": "a calculated one from the Open Quantum Materials Database", "slab": {"atoms": 44, "thickness_A": 13.0, "surface_cell": {"a": 7.67, "b": 7.77, "gamma": 90.0}}}, "ground_state": {"method": "r²SCAN", "program": "dft", "energy_above_hull_meV_per_atom": 0, "magnetic_order": "none"}, "notes_on_the_results": {"notes": ["Another cut of this face gives 1.17 J/m², as the mean of its two sides."]}, "run_times": {"this_property": ["The learned potential PET-OMat, first guess at the structure, which DFT may not use (11 atoms): 10 s on 4 vCPUs (AMD EPYC).", "The learned potential PET-OMat, screening and relaxations of candidate slabs, 3 runs (at most 112 atoms): from 50 s (1 face) to 5.2 min (14 faces) on 16 vCPUs, summing to 7.5 min.", "r²SCAN relaxation in a fixed cell, 6 runs (cell with vacuum): from 37 s (22 atoms, 60 k-points, 6 steps) to 8.7 min (66 atoms, 20 k-points, 11 steps) on 16 vCPUs, summing to 19 min.", "r²SCAN single point, 12 runs: from 31 s (22 atoms, 112 k-points, cell with vacuum) to 6.8 min (66 atoms, 42 k-points, cell with vacuum) on 16 vCPUs, summing to 20 min.", "Together these used 12 vCPU-hours.", "These runs were for 6 cuts of its faces together."]}}